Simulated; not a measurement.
{"formula": "Bi2WO6", "space_group": "Pca2_1", "property": "effective masses", "method": {"name": "r²SCAN without spin–orbit coupling or phonons, as the bare bands' conductivity masses, averaged over each edge's carriers at 300 K", "program": "The DFT code and BoltzTraP2 26.3.1", "known_error": "We have no test on bands as narrow as its holes', whose masses depend strongly on the functional, and whose real carriers often hop as small polarons, while in our tests the electrons' masses of 12 semiconductors were 8% off HSE06's."}, "notes": ["A carrier's mass is the harmonic mean over directions.", "The distance to the next band is the least at one k-point, among the states within 0.1 eV of the edge.", "Spin–orbit coupling on its heavy atoms can change the masses markedly.", "Values are capped at 50 mₑ. A heavier mass is only rough, and the interpolation's noise can make it far too light.", "Coordinates of k are in the reciprocal axes of the conventional cell."], "caution": "Some of these results are doubtful; see the notes after them.", "values": {"electron_mass_mₑ": 1.7, "electron_masses_by_direction_mₑ": {"along c": 0.76, "along a": 2.5, "along b": "over 50"}, "electron_density_of_states_mass_mₑ": 3.4, "effective_density_of_conduction_states_at_300_K_per_cm3": 1.6e+20, "conduction_bottom_at": "Γ", "distance_to_the_next_conduction_band_eV": 0.01, "hole_mass_mₑ": 4.3, "hole_masses_by_direction_mₑ": {"along b": 2.5, "along c": 6.7, "along a": 6.8}, "hole_density_of_states_mass_mₑ": 5.2, "effective_density_of_valence_states_at_300_K_per_cm3": 3e+20, "valence_top_at": "Γ", "distance_to_the_next_valence_band_eV": 0.0}, "structure": {"cell": {"a": 5.48, "b": 16.569, "c": 5.5}, "sites": [["Bi", "4a", 0.0228, 0.0768, 0], ["Bi", "4a", 0.0242, 0.5768, 0.4917], ["W", "4a", -0.0042, 0.7503, 0.0297], ["O", "4a", 0.0701, 0.1422, 0.6092], ["O", "4a", 0.0755, 0.643, 0.0977], ["O", "4a", 0.2149, 0.7694, 0.7952], ["O", "4a", 0.2283, 0.2688, 0.8498], ["O", "4a", 0.2356, 1.0003, 0.2863], ["O", "4a", 0.2352, 0.5005, 0.7766]], "relaxed_in": "r²SCAN", "starting_structure": "a measured one from the Crystallography Open Database"}, "ground_state": {"method": "r²SCAN", "program": "dft", "energy_above_hull_meV_per_atom": 0, "magnetic_order": "none"}, "notes_on_the_results": {"notes": ["Electrons, whose edge lies at Γ: 0.76 mₑ along c, 2.51 along a and 90 along b, with a harmonic mean of 1.74. Their density-of-states mass, with all bands and valleys, is 3.37 mₑ. At the edge's own wavevector, the next band lies 0.03 eV higher. Among the states within 0.1 eV of the edge, that vertical distance falls to about 0.01 eV.", "With spin–orbit coupling the conduction bottom is at a point near k = (0.16, 0.04, 0), so the electrons' masses may differ from these.", "The remaining notes are on the crystal's structure and ground state.", "Without spin–orbit coupling, a wide gap in r²SCAN of an oxide of Bi is typically within about 10% of the measured edge of absorption."]}, "run_times": {"this_property": ["r²SCAN single point with band energies, 6 runs (36 atoms, 18 k-points): from 29 s (bands at 33 k-points) to 3.1 min (bands at 320 k-points) on 16 vCPUs (AMD EPYC), summing to 12 min.", "r²SCAN single point with band energies (36 atoms, 18 k-points, bands at 1 k-point): 31 s on 4 vCPUs (AMD EPYC).", "BoltzTraP2, band interpolation and Boltzmann transport (36 atoms, 10 bands, 514 irreducible k-points): 12 s on 4 vCPUs (Intel Xeon).", "Together these used 3.2 vCPU-hours."]}}